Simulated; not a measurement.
{"series": "Core levels after adsorption of chlorinating gases on hydroxylated monoclinic ZrO₂(-111), with 4.5 bridging OH per nm²", "what_changes": "the gas", "about": "These values are gathered from the members' own records, and the series may have further members that aren't given here. A pair of members is compared in the methods that have both. The methods disagree on it if two put it in opposite orders, each by more than any stated margin, and it's otherwise too close to tell if one is within that margin. Signs are counted likewise. A percentage is null where the mean size is within the margin. Agreement between methods doesn't show that they're right.", "quantities": [{"quantity": "Cl 2p3/2 binding energy from the clean face's vacuum level, in eV", "methods_and_checks": ["Plane-wave PAW DFT in VASP 6.6.1, as the difference of total energies with and without a core hole, corrected on a surface for the hole's periodic images. Each functional takes the same structure, which r²SCAN+rVV10 in our DFT code relaxed, mostly from a learned potential's proposal. Each element's binding energies are tied to one measured line, so the functionals' agreement on their size shows little, and it's their changes between members that test them. The runs have a frozen core, and on our test molecules r²SCAN's 2p shifts of Al, Si, P and S were on average 6 to 7% larger than all-electron PySCF's, by up to 0.6 eV, and some metals' were off by as large a share or more. A small shift whose initial- and final-state parts nearly cancel can be off by a larger one. A member with unlike atoms of an element gives the sort that its note names. Unless the quantity names an element, that atom can be of another element from one member to the next, as the one that binds comes first. Outside metals each face has its own zero, its vacuum level, so a change of binding energy between faces includes that of their potentials, and spectra wouldn't show it as it stands. Members can differ in their site and coverage, and their own records have the known errors."], "members": [{"member": "Cl2", "note": "2p3/2 of Cl in Cl2, bonded to Cl, and to O and Zr of the surface; its own record has a doubt; its sort is unchecked against measurements. Its energy was slow to settle, probably as electrons drifted into a level that the hole pulls down, so every functional's value may include some or all of that transfer.", "r²SCAN": 205.09, "HSE06": 205.47, "PBEsol": 205.08}, {"member": "BCl3", "note": "2p3/2 of Cl in BCl3, bonded to B, and to Zr of the surface; its sort is unchecked against measurements", "r²SCAN": 204.47, "HSE06": 204.51, "PBEsol": 204.47}], "agreement": {"margin": 0.1, "all methods": {"on_each_member's_sign": {"agree": 2, "disagree": 0}, "on_each_pair's_order": {"agree": 1, "disagree": 0}}, "HSE06 against r²SCAN": {"on_each_member's_sign": {"agree": 2, "disagree": 0}, "on_each_pair's_order": {"agree": 1, "disagree": 0}, "mean_difference": 0.21, "mean_absolute_difference_as_percent_of_the_mean_size": 0.1, "mean_absolute_difference_in_changes_between_members_as_percent_of_their_mean_size": 54.8}, "PBEsol against r²SCAN": {"on_each_member's_sign": {"agree": 2, "disagree": 0}, "on_each_pair's_order": {"agree": 1, "disagree": 0}, "mean_difference": -0.005, "mean_absolute_difference_as_percent_of_the_mean_size": 0.0, "mean_absolute_difference_in_changes_between_members_as_percent_of_their_mean_size": 1.6}}}, {"quantity": "shift of the named atom's line from the free molecule's, in eV", "methods_and_checks": ["Plane-wave PAW DFT in VASP 6.6.1, as the difference of total energies with and without a core hole, corrected on a surface for the hole's periodic images. Each functional takes the same structure, which r²SCAN+rVV10 in our DFT code relaxed, mostly from a learned potential's proposal. Each element's binding energies are tied to one measured line, so the functionals' agreement on their size shows little, and it's their changes between members that test them. The runs have a frozen core, and on our test molecules r²SCAN's 2p shifts of Al, Si, P and S were on average 6 to 7% larger than all-electron PySCF's, by up to 0.6 eV, and some metals' were off by as large a share or more. A small shift whose initial- and final-state parts nearly cancel can be off by a larger one. A member with unlike atoms of an element gives the sort that its note names. Unless the quantity names an element, that atom can be of another element from one member to the next, as the one that binds comes first. Outside metals each face has its own zero, its vacuum level, so a change of binding energy between faces includes that of their potentials, and spectra wouldn't show it as it stands. Members can differ in their site and coverage, and their own records have the known errors."], "members": [{"member": "Cl2", "note": "2p3/2 of Cl in Cl2, bonded to Cl, and to O and Zr of the surface; counted from free Cl2's Cl bonded to Cl; its own record has a doubt; its sort is unchecked against measurements. Its energy was slow to settle, probably as electrons drifted into a level that the hole pulls down, so every functional's value may include some or all of that transfer.", "r²SCAN": -2.83, "HSE06": -2.42, "PBEsol": -2.83}, {"member": "BCl3", "note": "1s of B in BCl3, bonded to 3 Cl, and to O of the surface; counted from free BCl3's B bonded to 3 Cl; its sort is unchecked against measurements", "r²SCAN": -2.0, "HSE06": -2.02, "PBEsol": -2.0}], "agreement": {"margin": 0.1, "all methods": {"on_each_member's_sign": {"agree": 2, "disagree": 0}, "on_each_pair's_order": {"agree": 1, "disagree": 0}}, "HSE06 against r²SCAN": {"on_each_member's_sign": {"agree": 2, "disagree": 0}, "on_each_pair's_order": {"agree": 1, "disagree": 0}, "mean_difference": 0.195, "mean_absolute_difference_as_percent_of_the_mean_size": 8.9, "mean_absolute_difference_in_changes_between_members_as_percent_of_their_mean_size": 51.8}, "PBEsol against r²SCAN": {"on_each_member's_sign": {"agree": 2, "disagree": 0}, "on_each_pair's_order": {"agree": 1, "disagree": 0}, "mean_difference": 0.0, "mean_absolute_difference_as_percent_of_the_mean_size": 0.0, "mean_absolute_difference_in_changes_between_members_as_percent_of_their_mean_size": 0.0}}}, {"quantity": "shift from the substrate's own line, of a surface atom that the species has changed, in eV", "methods_and_checks": ["Plane-wave PAW DFT in VASP 6.6.1, as the difference of total energies with and without a core hole, corrected on a surface for the hole's periodic images. Each functional takes the same structure, which r²SCAN+rVV10 in our DFT code relaxed, mostly from a learned potential's proposal. Each element's binding energies are tied to one measured line, so the functionals' agreement on their size shows little, and it's their changes between members that test them. The runs have a frozen core, and on our test molecules r²SCAN's 2p shifts of Al, Si, P and S were on average 6 to 7% larger than all-electron PySCF's, by up to 0.6 eV, and some metals' were off by as large a share or more. A small shift whose initial- and final-state parts nearly cancel can be off by a larger one. A member with unlike atoms of an element gives the sort that its note names. Unless the quantity names an element, that atom can be of another element from one member to the next, as the one that binds comes first. Outside metals each face has its own zero, its vacuum level, so a change of binding energy between faces includes that of their potentials, and spectra wouldn't show it as it stands. Members can differ in their site and coverage, and their own records have the known errors."], "members": [{"member": "Cl2", "note": "3d5/2 of surface Zr bonded to 6 O, and to Cl of the species; its sort is unchecked against measurements", "r²SCAN": -0.23, "HSE06": -0.24, "PBEsol": -0.21}, {"member": "BCl3", "note": "3d5/2 of surface Zr bonded to 6 O, and to Cl of the species; its sort is unchecked against measurements", "r²SCAN": 0.2, "HSE06": 0.21, "PBEsol": 0.19}], "agreement": {"margin": 0.1, "all methods": {"on_each_member's_sign": {"agree": 2, "disagree": 0}, "on_each_pair's_order": {"agree": 1, "disagree": 0}}, "HSE06 against r²SCAN": {"on_each_member's_sign": {"agree": 2, "disagree": 0}, "on_each_pair's_order": {"agree": 1, "disagree": 0}, "mean_difference": 0.0, "mean_absolute_difference_as_percent_of_the_mean_size": 4.7, "mean_absolute_difference_in_changes_between_members_as_percent_of_their_mean_size": 4.7}, "PBEsol against r²SCAN": {"on_each_member's_sign": {"agree": 2, "disagree": 0}, "on_each_pair's_order": {"agree": 1, "disagree": 0}, "mean_difference": 0.005, "mean_absolute_difference_as_percent_of_the_mean_size": 7.0, "mean_absolute_difference_in_changes_between_members_as_percent_of_their_mean_size": 7.0}}}]}